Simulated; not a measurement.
{"formula": "ZnGeN2", "space_group": "Pna2_1", "property": "pair of antisites", "of": {"defect": "Ge and Zn on each other's sites", "charge": 0}, "method": {"name": "r²SCAN supercell, relaxed in a fixed cell", "program": "dft", "known_error": "It wasn't checked against measurement; in seven tests a larger cell changed it by up to 0.34 eV, and may change it by more where the two atoms aren't neighbours or leave their sites."}, "notes": ["Two nearby atoms of unlike elements, from among Ge and Zn, were exchanged in a supercell of 128 atoms that repeats every 12.2 Å, and all atoms were relaxed in the fixed cell.", "Only the neutral defect was calculated, though in a crystal with a gap a charged one may cost less.", "The remaining notes are on the crystal's structure and ground state.", "The gap in r²SCAN is typically 20 to 30% too narrow, by our tests."], "values": {"energy_to_exchange_two_nearby_atoms_eV": 1.96}, "structure": {"cell": {"a": 5.447, "b": 6.425, "c": 5.187}, "sites": [["Zn", "4a", 0.0837, 0.1245, 0], ["Ge", "4a", 0.0766, 0.6254, 0.0009], ["N", "4a", 0.0661, 0.61, 0.3596], ["N", "4a", 0.0979, 0.1403, 0.393]], "relaxed_in": "r²SCAN", "starting_structure": "a measured one from the Crystallography Open Database"}, "ground_state": {"method": "r²SCAN", "program": "dft", "energy_above_hull_meV_per_atom": 0, "magnetic_order": "none"}, "notes_on_the_results": {"notes": ["The cheapest pair is Ge–Zn (3.22 Å), whose exchange takes 1.96 eV.", "The mean distance to the atoms that were nearest to each site goes from 1.86 to 2.00 Å with Zn on Ge's site and from 2.04 to 1.90 Å with Ge on Zn's site.", "The crystal's gap in r²SCAN is 2.30 eV, and the swap leaves 4.0 electrons in it, about 0.4 eV above the valence band.", "A learned potential (PET-OMat) gave DFT its first guesses, and found no other low minimum by pushing the atoms around this pair, leaving aside any in which it goes back. Also relaxed: Ge–Zn (3.21 Å), 0.01 eV higher; Ge–Zn (3.13 Å), 0.03 eV higher; Ge–Zn (3.18 Å), 0.07 eV higher; Ge–Zn (3.19 Å), 0.07 eV higher; Ge–Zn (3.17 Å), 0.08 eV higher."]}, "run_times": {"this_property": ["The learned potential PET-OMat, relaxations of a supercell with an antisite pair (128 atoms, 6 defect positions): 46 s on 16 vCPUs (AMD EPYC).", "r²SCAN relaxation in a fixed cell, 7 runs (128 atoms, 4 k-points, 4 steps): 2.2 to 6.7 min each on 16 vCPUs, summing to 31 min.", "r²SCAN single point, 18 runs (128 atoms): from 2.2 min (4 k-points, spin-polarised) to 8.8 min (16 k-points) on 16 vCPUs, summing to 77 min.", "r²SCAN single point, 2 runs (16 atoms): 5 s (32 k-points) and 11 s (128 k-points) on 4 vCPUs (AMD EPYC).", "Together these used 29 vCPU-hours.", "Its runs, timed or not, include those on the perfect crystal."]}}